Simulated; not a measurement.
{"formula": "EuPt4In", "space_group": "F-43m", "property": "electric field gradients and quadrupole couplings", "method": {"name": "r²SCAN", "program": "dft", "known_error": "These runs use the DFT code's usual PAW data, as the ground state did."}, "notes": ["The gradients are for atoms at rest. Vzz is the tensor's principal value of largest size.", "Spin–orbit coupling is left out, which can move the gradients at and beside Eu, Pt and In. In our tests it moved some heavy elements' by next to nothing, and Bi's in Bi₂Se₃ by over half.", "We haven't compared a gradient at Pt with measurement, so the known error doesn't cover it.", "The gradients are those of the magnetic state, whose order, uneven filling of the orbitals or slight distortion can give a site a gradient or an asymmetry that the structure's symmetry forbids. Where it makes a site's atoms differ, the largest is given.", "The remaining notes are on the crystal's structure and ground state.", "r²SCAN puts Eu's filled 4f levels too high, which narrows the gap of a compound of divalent Eu or closes it, and its volume can be 5% too small. It also binds trivalent Eu too weakly, by about 0.6 eV for each Eu atom beyond its usual error, in our test against measurement.", "r²SCAN can choose the wrong magnetic order in a metal."], "caution": "The crystal's structure or ground state is in some doubt; see the notes after the results.", "structure": {"cell": {"a": 7.64}, "sites": [["Eu", "4a", 0, 0, 0], ["Pt", "16e", 0.6244, 0.6244, 0.6244], ["In", "4c", 0.25, 0.25, 0.25]], "relaxed_in": "r²SCAN", "starting_structure": "a calculated one from the Materials Project"}, "values": {"sites": {"Eu": {"Vzz_1e21_V_per_m2": 0.0}, "Pt": {"Vzz_1e21_V_per_m2": -27.0, "asymmetry": 0.0, "Vzz_axis": "along ⟨111⟩"}, "In": {"Vzz_1e21_V_per_m2": 0.0}}}, "ground_state": {"method": "r²SCAN", "program": "dft", "energy_above_hull_meV_per_atom": 13, "magnetic_order": "ferromagnetic"}, "notes_on_the_results": {"notes": ["Among the atoms of Pt, Vzz lies along 4 different directions.", "By Löwdin's projections in the DFT code, Pt's d orbitals hold 8.98 electrons, and dxy + dx²−y² − (dxz + dyz)/2 − dz² is +0.16, with z along the axis of Vzz. These counts move charge from anions to cations, so they compare only between sites with like neighbours, and to about 0.03 electron. A positive imbalance makes Vzz more positive, but uneven p orbitals, which aren't counted, often outweigh it.", "The gradient at Pt is what is left of large parts that cancel.", "The remaining notes are on the crystal's structure and ground state.", "Spin–orbit coupling takes the ground state's density of states at the Fermi level from 0.58 to 0.85 per eV per atom. So large a change may come from a sharp peak, and is then unreliable."]}, "run_times": {"this_property": ["r²SCAN single point with electric field gradients (6 atoms, 15×15×15 k-mesh, spin-polarised): 3.1 min on 4 vCPUs (Intel Xeon).", "r²SCAN single point with electric field gradients on a coarser k-mesh as a check (6 atoms, 12×12×12 k-mesh, spin-polarised): 2.4 min on 4 vCPUs (Intel Xeon).", "r²SCAN single point (6 atoms, 1,024 k-points, spin-polarised): 2.0 min on 4 vCPUs (Intel Xeon).", "Together these used 30 vCPU-minutes."]}}